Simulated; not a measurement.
{"formula": "SrIn2As2", "space_group": "P6_3/mmc", "property": "the elastic constants, and the bulk, shear and Young's moduli", "method": {"name": "small strains, starting from the crystal as relaxed in PBE+D3", "program": "our DFT code", "run_in": "PBE+D3", "as_run": ["Our DFT code strained the relaxed crystal, in PBE+D3."], "in_general": "The cell is strained slightly along each independent direction, its atoms are relaxed, and the elastic constants are read from the stresses, in the ground state's own method and magnetic order. The moduli are Hill's means for a dense polycrystal at 0 K. They say how a perfect crystal gives at first, and nothing of when it yields or breaks. Our DFT code, VASP or ABINIT gives the forces and stresses, and our own scripts fit the constants to them. Outside our DFT code they also relax the atoms, and they correct VASP's stress for its cutoff."}, "notes": ["Our DFT code strained the relaxed crystal, in PBE+D3."], "structure": {"cell": {"a": 4.241, "c": 18.072}, "sites": [["Sr", "2a", 0, 0, 0], ["In", "4f", "1/3", "2/3", 0.1729], ["As", "4f", "1/3", "2/3", 0.6076]], "relaxed_in": "PBE+D3", "starting_structure": "a calculated one from the Materials Project"}, "values": {"bulk_modulus_in_GPa": 48, "shear_modulus_in_GPa": 29, "Young's_modulus_in_GPa": 73}, "notes_on_the_results": {"notes": ["Elastic constants in GPa (atoms relaxed under strains of about 1%, x along a and y in the plane of a and b): C₁₁ = 89.4, C₁₂ = 26.4, C₁₃ = 28.0, C₃₃ = 87.2, C₄₄ = 27.3.", "A polycrystal, by Hill's mean: bulk modulus 47.9 GPa, shear modulus 29.4 GPa, Young's modulus 73.2 GPa, Poisson's ratio 0.25."]}, "run_times": {"this_calculation": ["Our DFT code, PBE+D3 relaxation in a fixed cell for the elastic constants, 5 runs (10 atoms, 1,024 k-points): from 16 s (3 steps) to 1.9 min (4 steps) on 16 vCPUs, summing to 4.0 min.", "Our DFT code, PBE+D3 single point for the elastic constants (10 atoms, 1,024 k-points): 17 s on 4 vCPUs (AMD EPYC).", "Together these used 66 vCPU-minutes."]}}